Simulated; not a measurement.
{"formula": "K2ZrBr4Cl2", "space_group": "C2/m", "property": "orbital make-up of the electronic states", "method": {"name": "r²SCAN+rVV10, with Löwdin's projections of the states", "program": "our DFT code", "known_error": "In our tests on 61 crystals, our DFT code and VASP agreed within 0.05 eV on a centre and 1 point on a share nine times in ten, but another choice of orbitals often changes a share by 10 to 60% of itself, and typically moves a centre by 0.1 eV, or by 0.3 for an early metal's d and 0.7 for a metal's p."}, "notes": ["Our DFT code projects the states on free atoms' orbitals, made orthogonal by Löwdin's method, and our own script averages over energy, so counts and shares are approximate.", "A shell's centre is the mean energy of the middle 80% of its filled states, over all its element's atoms, and its marks are the means around their 10% and 90% points. Its count includes its share of the bonds, so a formally empty shell has one too.", "Energies are from the valence-band top, and states are counted down to −17 eV. A shell may have gaps between its marks, so its centre is a mean and needn't be a level. Weight in a distant band can pull a mark far out, and the centre too.", "The shares of the highest filled and the lowest empty state are means over any states that are degenerate with them. Those within 0.3 eV can differ, since a flatter band nearby can outweigh that state.", "The rest of the states lies in shells that aren't named, such as most elements' outer s, or in no orbital, as between the atoms. Most metals' empty p shells aren't projected on, so their neighbours' counts and shares take in part of that weight.", "These states are calculated without spin–orbit coupling, which would split Br 4p.", "The remaining notes are on the crystal's structure and ground state.", "The gap of a halide in r²SCAN+rVV10 is typically 25 to 35% too narrow, by our tests."], "structure": {"cell": {"a": 12.414, "b": 7.397, "c": 7.513, "beta": 127.67}, "sites": [["K", "4i", 0.2479, 0, 0.765], ["Zr", "2a", 0, 0, 0], ["Br", "8j", 0.0372, 0.2502, 0.2822], ["Cl", "4i", 0.2447, 0, 0.1802]], "relaxed_in": "r²SCAN+rVV10", "starting_structure": "a calculated one from the Alexandria database"}, "values": {"filled_shells": {"K 3p": {"electrons_per_atom": 6.0, "centre_eV": -12.12, "lower_mark_eV": -12.2, "upper_mark_eV": -12.1}, "Zr 4d": {"electrons_per_atom": 2.5, "centre_eV": null, "lower_mark_eV": null, "upper_mark_eV": -1.7}, "Br 4p": {"electrons_per_atom": 5.5, "centre_eV": -1.35, "lower_mark_eV": -2.7, "upper_mark_eV": -0.4}, "Cl 3p": {"electrons_per_atom": 5.5, "centre_eV": -1.94, "lower_mark_eV": -3.1, "upper_mark_eV": -0.6}}, "shares_within_0.3_eV_of_the_valence_band_top_percent": {"Br 4p": 95, "Cl 3p": 4, "the rest": 1}, "shares_within_0.3_eV_of_the_conduction_band_bottom_percent": {"Zr 4d": 79, "Br 4p": 12, "Cl 3p": 4, "the rest": 6}, "shares_of_the_highest_filled_state_percent": {"Br 4p": 99}, "shares_of_the_lowest_empty_state_percent": {"Zr 4d": 83, "Br 4p": 10, "the rest": 7}}, "ground_state": {"method": "r²SCAN+rVV10", "program": "our DFT code", "energy_above_hull_meV_per_atom": 7, "magnetic_order": "none"}, "notes_on_the_results": {"notes": ["Part of Zr 4d lies far down, among the s bands, which pull its lower mark down to −10.6 eV, and can pull its centre too, which comes out at −2.97 eV, so neither is given as a value.", "The highest energy at which K 3p holds most of the states is −12.02 eV, and the next band begins 8.40 eV above that."]}, "run_times": {"this_property": ["Our DFT code, r²SCAN+rVV10 single point with density of states (9 atoms, 5×5×5 k-mesh, 11×11×11 k-mesh for the density of states): 55 s on 16 vCPUs (Intel Xeon)."]}}